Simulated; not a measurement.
{"formula": "Cs6ReP4", "space_group": "P6_3mc", "property": "band gap", "method": {"name": "HSE06, without phonons or spin–orbit coupling", "program": "dft", "known_error": "In our tests HSE06 closed several narrow gaps, of up to 0.3 eV, and an optical one of 0.75 eV. A zero can also be false where the real crystal has a lower symmetry."}, "caution": "Some of these results are doubtful; see the notes after them.", "values": {"band_gap_eV": 0.0}, "structure": {"cell": {"a": 10.758, "c": 8.544}, "sites": [["Cs", "6c", 0.1429, 0.8571, 0], ["Cs", "6c", 0.4636, 0.5364, 0.3095], ["Re", "2b", "1/3", "2/3", 0.709], ["P", "2b", "1/3", "2/3", 0.9739], ["P", "6c", 0.2187, 0.7813, 0.6241]], "relaxed_in": "r²SCAN+rVV10", "starting_structure": "a calculated one from the Alexandria database"}, "ground_state": {"method": "r²SCAN+rVV10", "program": "dft", "energy_above_hull_meV_per_atom": 0, "band_gap_eV": 0.0, "band_gap_with_spin_orbit_eV": 0.0, "magnetic_order": "ferromagnetic", "kind_of_order_is_decided_in_this_method": false}, "notes_on_the_results": {"notes": ["HSE06 loses the moments that r²SCAN+rVV10 has, so its result is for a state without any.", "The remaining notes are on the crystal's structure and ground state.", "The magnetic order is undecided, since a rougher run with opposed spins, which are slight within the atomic spheres, ended near or below parallel spins and wasn't followed up. DFT often gives a metal weak moments that the real one lacks, so this one's may not be real.", "The ground state's Fermi level lies about 0.5 eV above a gap of about 0.4 eV, with 2 electrons between them for every 22 atoms."]}, "run_times": {"this_property": ["HSE06 single point with band energies (22 atoms, 3×3×3 k-mesh, bands at 6 k-points, spin-polarised): 5.4 min on 32 vCPUs (Intel Xeon)."]}}